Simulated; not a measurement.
{"material": "TaPd₂ on 6H-SiC(0001)", "family": "contacts to silicon carbide", "design": {"semiconductor": "6H-SiC", "face": "(0001)", "contact": "TaPd2"}, "name": "TaPd₂ on 6H-SiC(0001)", "semiconductor": "6H-SiC", "semiconductor_face": "(0001)", "contact": "TaPd2", "contact_structure": "relaxed from COD 1523675", "contact_space_group": "Immm", "spin": "none, so any magnetic order is left out", "terminating_element": null, "segregated_element": null, "method": "Periodic cells of alternating semiconductor and contact, each with two interfaces and its own orientation of the contact, which takes the strain. The learned potential PET-MAD chose each cell's endings and arrangement. Our DFT code then relaxed all but the semiconductor's middle in r²SCAN (PAW, 480 eV). A barrier joins r²SCAN's Fermi level to the bulk's HSE06 band edges through the electrostatic potential in that middle, with spin–orbit coupling in the valence edge. It is the named face's, and the interface energy is the mean of that face's and the opposite one's. The interface energy is against the bulk semiconductor and the strained contact, whose strain energy is the learned potential's, at the chemical potentials given, which are in the middle of any range that is left free, and against the pure element for any added atoms. That with no reservoir has each cell at the potentials that favour it least, of those that the two crystals allow. A relaxation has settled once its forces are under 0.12 eV/Å and the next step promises under 0.03 eV, or once they are under 0.35 eV/Å and two steps have gained under 0.03 eV.", "check_against_measurements": {"summary": "This method failed its comparison with measurements on such contacts. Against 8 published barriers of cleanly laid or reacted contacts on bare 6H-SiC, it was 0.39 eV off (root mean square), and 0.18 eV too high on average. Seven more, on oxygen-covered 3C-SiC, were 0.71 eV too low. Over all 15, the difference between two contacts was 0.51 eV off, which is worse than the 0.41 eV of predicting none, and had the right sign in only 12 of 23 pairs that differ by 0.2 eV or more. Most compounds, and interface energies, are unchecked. The calculated gaps are 0.11 to 0.14 eV under the measured ones in Hara's thesis (Kyoto University). So these values are this method's, and aren't known to be a real contact's.", "properties": {}}, "notes": ["on this polar face the barrier is rough, as the potential's slope in the semiconductor's middle is followed in a straight line to the face", "every interface is clean and at 0 K; the search lets the outer 3 to 4 Å of each crystal mix, which for a reactive metal can take up most or all of the contact, as that may be only 11 Å thick", "the search is short and can miss the lowest arrangement, and the barriers have no image lowering or band bending", "the k-mesh is shifted to leave out the zone's centre, so states at a band's very edge aren't sampled; a negative barrier means that the Fermi level lies in the band, and its size is rough", "VASP supplied the band edges' small steps from the k-mesh to the true extrema, and the spin–orbit shift", "the search could add or remove outer atoms, so the element that meets the contact needn't be the one that usually ends this face"], "electron_barrier_eV": 1.1, "hole_barrier_eV": 1.81, "hse06_band_gap_eV": 2.91, "interface_energy_J_per_m2": 1.52, "interface_energy_with_no_reservoir_J_per_m2": 2.2, "values_are": "means over the cells", "cells_without_a_result": 0, "barrier_standard_error_eV": 0.14, "barrier_standard_error_is": "from the 0.27 eV by which such a contact's cells usually scatter", "chemical_potentials_against_the_elements_eV": {"Si": -0.36, "C": -0.36, "Ta": -0.7, "Pd": -0.35}, "cells": [{"contact_face": "(110)", "contact_strains_percent": [-2.0, -3.6], "area_angstrom2": 57.4, "formula": "C63Pd37Si70Ta15", "electron_barrier_eV": 1.3, "hole_barrier_eV": 1.61, "interface_energy_J_per_m2": 1.3, "rough_electron_barrier_at_the_opposite_face_eV": 0.83, "k_mesh": [4, 4, 1], "largest_force_eV_per_angstrom": 0.083, "relaxation_settled": true, "thickest_mixed_layer_angstrom": 0.0, "contact_atoms": 52, "contact_atoms_over_3.6_angstrom_from_the_semiconductors": 36, "structure_from_the_learned_potential": {"lattice_angstrom": [[-1.538, 7.993, 0.0], [-6.153, -5.329, 0.0], [0.565, 4.033, 38.645]], "species": ["Ta", "Pd", "Pd", "Pd", "Ta", "Ta", "Pd", "Pd", "Pd", "Ta", "Pd", "Pd", "Pd", "Pd", "Pd", "Pd", "Si", "Si", "Si", "Si", "Si", "Si", "Si", "C", "C", "C", "C", "C", "C", "C", "Si", "Si", "Si", "Si", "Si", "Si", "Si", "C", "C", "C", "C", "C", "C", "C", "Si", "Si", "Si", "Si", "Si", "Si", "Si", "C", "C", "C", "C", "C", "C", "C", "Si", "Si", "Si", "Si", "Si", "Si", "Si", "C", "C", "C", "C", "C", "C", "C", "Si", "Si", "Si", "Si", "Si", "Si", "Si", "C", "C", "C", "C", "C", "C", "C", "Si", "Si", "Si", "Si", "Si", "Si", "Si", "C", "C", "C", "C", "C", "C", "C", "Si", "Si", "Si", "Si", "Si", "Si", "Si", "C", "C", "C", "C", "C", "C", "C", "Si", "Si", "Si", "Si", "Si", "Si", "Si", "C", "C", "C", "C", "C", "C", "C", "Si", "Si", "Si", "Si", "Si", "Si", "Si", "C", "C", "C", "C", "C", "C", "C", "Si", "Si", "Si", "Si", "Si", "Si", "Si", "Pd", "Pd", "Pd", "Ta", "Pd", "Pd", "Pd", "Pd", "Ta", "Ta", "Pd", "Pd", "Pd", "Pd", "Pd", "Ta", "Pd", "Ta", "Pd", "Pd", "Pd", "Pd", "Pd", "Pd", "Ta", "Ta", "Ta", "Pd", "Pd", "Pd", "Pd", "Pd", "Pd", "Ta", "Ta", "Ta"], "cartesian_positions_angstrom": [[-5.516, -0.034, -16.183], [-6.004, 2.685, -16.078], [-3.526, 1.698, -16.721], [-1.87, 6.126, -16.317], [-3.983, 4.376, -16.492], [-0.982, 0.774, -16.311], [-1.434, 3.41, -16.396], [-5.011, -2.725, -16.006], [-2.983, -0.983, -16.457], [-1.562, 4.522, -14.095], [-1.38, -0.949, -13.967], [-3.065, 2.054, -14.043], [-4.737, -1.018, -13.801], [-6.331, -3.673, -13.721], [-4.681, 4.584, -13.787], [-6.007, 1.561, -13.621], [-6.165, 3.503, -12.31], [-1.823, 0.767, -12.277], [-4.275, 0.772, -12.261], [-3.006, -1.542, -12.26], [-6.326, -1.802, -12.248], [-3.046, 3.684, -12.272], [-1.556, 6.111, -12.196], [-6.156, 3.548, -10.421], [-1.544, 0.888, -10.39], [-4.602, 0.88, -10.391], [-3.065, -1.777, -10.382], [-6.162, -1.78, -10.383], [-3.084, 3.552, -10.392], [-1.543, 6.219, -10.347], [-6.158, -3.565, -9.773], [-6.137, 1.774, -9.77], [-4.623, 4.441, -9.77], [-3.076, 1.773, -9.745], [-4.612, -0.892, -9.758], [-1.544, -0.88, -9.73], [-1.545, 4.434, -9.728], [-6.154, -3.558, -7.886], [-6.149, 1.775, -7.884], [-4.62, 4.441, -7.885], [-3.076, 1.778, -7.869], [-4.618, -0.892, -7.878], [-1.541, -0.888, -7.86], [-1.542, 4.437, -7.862], [-4.619, -2.667, -7.236], [-4.615, 2.666, -7.234], [-7.689, 2.662, -7.233], [-3.082, -0.0, -7.227], [-3.083, 5.327, -7.227], [-1.537, 2.659, -7.227], [-6.153, -0.001, -7.232], [-4.618, -2.665, -5.348], [-6.156, 0.0, -5.346], [-3.079, -0.0, -5.343], [-4.617, 2.666, -5.348], [0.002, -0.002, -5.347], [-1.538, 2.662, -5.343], [-3.08, 5.328, -5.343], [-6.154, -3.555, -4.714], [-1.54, 4.44, -4.715], [-4.617, -0.888, -4.715], [-6.152, 1.776, -4.714], [-1.539, -0.888, -4.715], [-3.079, 1.776, -4.715], [-4.618, 4.441, -4.715], [-6.153, -3.553, -2.831], [-1.538, 4.441, -2.831], [-4.615, -0.888, -2.831], [-6.153, 1.776, -2.831], [-1.538, -0.888, -2.831], [-3.077, 1.776, -2.831], [-4.615, 4.441, -2.831], [-1.538, 0.888, -2.204], [-3.077, 3.553, -2.204], [-6.153, -1.776, -2.204], [-1.538, 6.217, -2.204], [-3.077, -1.776, -2.204], [-4.615, 0.888, -2.204], [-6.153, 3.553, -2.204], [-1.538, 0.888, -0.317], [-3.077, 3.553, -0.317], [-6.153, -1.776, -0.317], [-1.538, 6.217, -0.317], [-3.077, -1.776, -0.317], [-4.615, 0.888, -0.317], [-6.153, 3.553, -0.317], [-4.615, -2.664, 0.314], [-6.153, 0.0, 0.314], [-3.077, 0.0, 0.314], [-4.615, 2.664, 0.314], [0.0, 0.0, 0.314], [-1.538, 2.664, 0.314], [-3.077, 5.329, 0.314], [-4.615, -2.664, 2.206], [-6.153, 0.0, 2.206], [-3.077, 0.0, 2.206], [-4.615, 2.664, 2.206], [0.0, 0.0, 2.206], [-1.538, 2.664, 2.206], [-3.077, 5.329, 2.206], [-1.538, 0.888, 2.831], [-3.077, 3.553, 2.831], [-6.153, -1.776, 2.831], [-1.538, 6.217, 2.831], [-3.077, -1.776, 2.831], [-4.615, 0.888, 2.831], [-6.153, 3.553, 2.831], [-1.54, 0.889, 4.721], [-3.077, 3.549, 4.723], [-6.148, -1.774, 4.723], [-1.544, 6.22, 4.72], [-3.078, -1.776, 4.723], [-4.616, 0.886, 4.722], [-6.153, 3.549, 4.715], [-6.15, -3.553, 5.339], [-1.536, 4.443, 5.34], [-4.61, -0.886, 5.359], [-6.157, 1.773, 5.342], [-1.545, -0.883, 5.353], [-3.079, 1.77, 5.353], [-4.618, 4.439, 5.341], [-6.158, 1.769, 7.226], [-1.533, 4.447, 7.222], [-4.619, 4.442, 7.226], [-6.149, -3.554, 7.224], [-1.548, -0.88, 7.254], [-3.083, 1.768, 7.254], [-4.609, -0.884, 7.27], [-7.684, 2.663, 7.855], [-4.632, 2.668, 7.85], [-1.533, 2.67, 7.832], [-3.076, 5.325, 7.842], [-6.156, 0.004, 7.88], [-4.618, -2.669, 7.87], [-3.077, 0.002, 7.918], [-4.64, 2.671, 9.739], [-1.531, 2.673, 9.71], [-7.68, 2.654, 9.744], [-3.077, 5.317, 9.727], [-6.163, -0.002, 9.789], [-4.628, -2.673, 9.777], [-3.086, -0.001, 9.908], [-1.556, 4.429, 10.392], [-4.61, 4.438, 10.394], [-6.176, -3.571, 10.391], [-3.076, 1.849, 10.366], [-6.152, 1.768, 10.481], [-1.489, -0.93, 10.418], [-4.671, -0.92, 10.494], [-1.847, 7.329, 12.599], [-3.971, 5.507, 12.502], [-3.432, 2.886, 12.535], [-2.892, 0.21, 12.519], [-0.771, 1.966, 12.652], [-1.337, 4.645, 12.722], [-5.45, 1.184, 12.847], [-4.897, -1.542, 12.881], [-5.947, 3.766, 13.079], [-3.12, 4.316, 14.874], [-2.663, 1.615, 14.806], [-2.163, -1.01, 14.79], [-7.237, 0.769, 15.111], [-4.13, -2.792, 15.365], [-6.724, -1.919, 15.134], [-4.675, -0.129, 15.293], [-5.144, 2.546, 15.379], [-6.279, -4.584, 15.188], [-7.256, 2.141, 17.528], [-2.669, 3.034, 17.199], [-4.173, -1.389, 17.774], [-6.232, -3.192, 17.56], [-3.176, 5.67, 17.178], [-4.683, 1.238, 17.799], [-6.771, -0.532, 17.503], [-2.152, 0.371, 17.287], [-5.205, 3.918, 17.691], [-1.774, -0.937, 19.578], [-4.817, 2.619, 20.221], [-6.383, -1.826, 19.961], [-2.283, 1.696, 19.676], [-3.795, -2.731, 20.178], [-6.87, 0.791, 19.887], [-2.781, 4.351, 19.721], [-4.313, -0.062, 20.102], [-5.86, -4.513, 19.917]]}, "structure_relaxed_in_r2scan": {"lattice_angstrom": [[-1.538, 7.993, 0.0], [-6.153, -5.329, 0.0], [0.315, 3.762, 38.624]], "species": ["Ta", "Pd", "Pd", "Pd", "Ta", "Ta", "Pd", "Pd", "Pd", "Ta", "Pd", "Pd", "Pd", "Pd", "Pd", "Pd", "Si", "Si", "Si", "Si", "Si", "Si", "Si", "C", "C", "C", "C", "C", "C", "C", "Si", "Si", "Si", "Si", "Si", "Si", "Si", "C", "C", "C", "C", "C", "C", "C", "Si", "Si", "Si", "Si", "Si", "Si", "Si", "C", "C", "C", "C", "C", "C", "C", "Si", "Si", "Si", "Si", "Si", "Si", "Si", "C", "C", "C", "C", "C", "C", "C", "Si", "Si", "Si", "Si", "Si", "Si", "Si", "C", "C", "C", "C", "C", "C", "C", "Si", "Si", "Si", "Si", "Si", "Si", "Si", "C", "C", "C", "C", "C", "C", "C", "Si", "Si", "Si", "Si", "Si", "Si", "Si", "C", "C", "C", "C", "C", "C", "C", "Si", "Si", "Si", "Si", "Si", "Si", "Si", "C", "C", "C", "C", "C", "C", "C", "Si", "Si", "Si", "Si", "Si", "Si", "Si", "C", "C", "C", "C", "C", "C", "C", "Si", "Si", "Si", "Si", "Si", "Si", "Si", "Pd", "Pd", "Pd", "Ta", "Pd", "Pd", "Pd", "Pd", "Ta", "Ta", "Pd", "Pd", "Pd", "Pd", "Pd", "Ta", "Pd", "Ta", "Pd", "Pd", "Pd", "Pd", "Pd", "Pd", "Ta", "Ta", "Ta", "Pd", "Pd", "Pd", "Pd", "Pd", "Pd", "Ta", "Ta", "Ta"], "cartesian_positions_angstrom": [[-5.355, 0.231, -16.164], [-5.86, 2.934, -16.186], [-3.327, 1.993, -16.562], [-1.727, 6.366, -16.194], [-3.805, 4.675, -16.432], [-0.801, 1.055, -16.263], [-1.2, 3.702, -16.51], [-4.834, -2.454, -15.948], [-2.811, -0.681, -16.49], [-1.59, 4.384, -14.06], [-1.705, -1.063, -13.807], [-2.873, 1.675, -13.834], [-4.65, -0.647, -13.747], [-6.053, -3.658, -13.732], [-4.61, 4.38, -13.925], [-6.369, 1.668, -13.782], [-5.997, 3.46, -12.208], [-1.445, 0.719, -12.29], [-4.614, 1.175, -12.278], [-3.309, -1.903, -12.277], [-6.144, -1.764, -12.274], [-3.121, 3.479, -12.266], [-1.699, 6.067, -12.229], [-6.158, 3.517, -10.346], [-1.547, 0.851, -10.411], [-4.634, 0.874, -10.403], [-3.101, -1.825, -10.394], [-6.168, -1.803, -10.386], [-3.097, 3.52, -10.375], [-1.565, 6.182, -10.37], [-6.162, -3.579, -9.768], [-6.17, 1.744, -9.746], [-4.627, 4.406, -9.733], [-3.089, 1.746, -9.764], [-4.633, -0.911, -9.777], [-1.565, -0.924, -9.765], [-1.554, 4.403, -9.756], [-6.166, -3.575, -7.877], [-6.166, 1.749, -7.865], [-4.622, 4.42, -7.858], [-3.084, 1.75, -7.876], [-4.625, -0.905, -7.882], [-1.554, -0.911, -7.876], [-1.549, 4.415, -7.87], [-4.626, -2.682, -7.241], [-4.623, 2.641, -7.236], [-7.704, 2.644, -7.24], [-3.088, -0.021, -7.238], [-3.084, 5.309, -7.233], [-1.548, 2.642, -7.237], [-6.163, -0.024, -7.236], [-4.621, -2.674, -5.348], [-6.158, -0.013, -5.344], [-3.082, -0.011, -5.346], [-4.62, 2.653, -5.345], [-0.006, -0.01, -5.347], [-1.544, 2.653, -5.346], [-3.08, 5.321, -5.343], [-6.158, -3.561, -4.718], [-1.542, 4.431, -4.717], [-4.619, -0.898, -4.717], [-6.158, 1.766, -4.719], [-1.542, -0.896, -4.717], [-3.081, 1.766, -4.717], [-4.619, 4.433, -4.719], [-6.153, -3.553, -2.831], [-1.538, 4.441, -2.831], [-4.615, -0.888, -2.831], [-6.153, 1.776, -2.831], [-1.538, -0.888, -2.831], [-3.077, 1.776, -2.831], [-4.615, 4.441, -2.831], [-1.538, 0.888, -2.204], [-3.077, 3.553, -2.204], [-6.153, -1.776, -2.204], [-1.538, 6.217, -2.204], [-3.077, -1.776, -2.204], [-4.615, 0.888, -2.204], [-6.153, 3.553, -2.204], [-1.538, 0.888, -0.317], [-3.077, 3.553, -0.317], [-6.153, -1.776, -0.317], [-1.538, 6.217, -0.317], [-3.077, -1.776, -0.317], [-4.615, 0.888, -0.317], [-6.153, 3.553, -0.317], [-4.615, -2.664, 0.314], [-6.153, 0.0, 0.314], [-3.077, 0.0, 0.314], [-4.615, 2.664, 0.314], [0.0, 0.0, 0.314], [-1.538, 2.664, 0.314], [-3.077, 5.329, 0.314], [-4.615, -2.664, 2.206], [-6.153, 0.0, 2.206], [-3.077, 0.0, 2.206], [-4.615, 2.664, 2.206], [0.0, 0.0, 2.206], [-1.538, 2.664, 2.206], [-3.077, 5.329, 2.206], [-1.538, 0.888, 2.831], [-3.077, 3.553, 2.831], [-6.153, -1.776, 2.831], [-1.538, 6.217, 2.831], [-3.077, -1.776, 2.831], [-4.615, 0.888, 2.831], [-6.153, 3.553, 2.831], [-1.539, 0.892, 4.717], [-3.077, 3.552, 4.721], [-6.148, -1.772, 4.719], [-1.545, 6.222, 4.716], [-3.079, -1.773, 4.719], [-4.616, 0.887, 4.719], [-6.154, 3.552, 4.712], [-6.15, -3.55, 5.341], [-1.535, 4.445, 5.34], [-4.611, -0.884, 5.362], [-6.155, 1.774, 5.342], [-1.546, -0.88, 5.35], [-3.079, 1.772, 5.352], [-4.618, 4.442, 5.343], [-6.156, 1.772, 7.22], [-1.533, 4.449, 7.216], [-4.62, 4.446, 7.224], [-6.151, -3.549, 7.22], [-1.549, -0.877, 7.245], [-3.081, 1.772, 7.25], [-4.611, -0.882, 7.272], [-7.685, 2.665, 7.85], [-4.632, 2.671, 7.854], [-1.534, 2.676, 7.841], [-3.076, 5.33, 7.842], [-6.159, 0.008, 7.889], [-4.619, -2.669, 7.88], [-3.078, 0.005, 7.921], [-4.646, 2.675, 9.738], [-1.535, 2.684, 9.714], [-7.683, 2.664, 9.723], [-3.07, 5.324, 9.713], [-6.166, 0.009, 9.79], [-4.626, -2.678, 9.789], [-3.084, 0.006, 9.896], [-1.559, 4.439, 10.422], [-4.59, 4.442, 10.401], [-6.187, -3.573, 10.395], [-3.079, 1.856, 10.369], [-6.168, 1.783, 10.495], [-1.486, -0.924, 10.412], [-4.675, -0.911, 10.496], [-1.884, 7.295, 12.626], [-4.001, 5.461, 12.54], [-3.459, 2.847, 12.554], [-2.91, 0.173, 12.516], [-0.812, 1.97, 12.646], [-1.353, 4.631, 12.766], [-5.474, 1.154, 12.926], [-4.931, -1.554, 12.88], [-6.015, 3.745, 13.056], [-3.102, 4.313, 14.837], [-2.624, 1.638, 14.815], [-2.128, -1.001, 14.786], [-7.222, 0.752, 15.179], [-4.081, -2.784, 15.357], [-6.684, -1.914, 15.152], [-4.639, -0.121, 15.24], [-5.117, 2.552, 15.352], [-6.244, -4.587, 15.153], [-7.15, 2.173, 17.562], [-2.564, 3.06, 17.223], [-4.09, -1.362, 17.729], [-6.126, -3.17, 17.592], [-3.093, 5.692, 17.203], [-4.576, 1.255, 17.722], [-6.686, -0.532, 17.52], [-2.039, 0.382, 17.245], [-5.126, 3.924, 17.645], [-1.792, -0.94, 19.643], [-4.867, 2.596, 20.168], [-6.423, -1.854, 20.047], [-2.317, 1.688, 19.685], [-3.825, -2.762, 20.1], [-6.907, 0.74, 19.852], [-2.815, 4.37, 19.783], [-4.328, -0.068, 20.062], [-5.907, -4.505, 19.904]]}}, {"contact_face": "(011)", "contact_strains_percent": [1.6, -3.4], "area_angstrom2": 65.6, "formula": "C64Pd40Si73Ta15", "electron_barrier_eV": 1.0, "hole_barrier_eV": 1.91, "interface_energy_J_per_m2": 1.73, "rough_electron_barrier_at_the_opposite_face_eV": 1.47, "k_mesh": [4, 4, 1], "largest_force_eV_per_angstrom": 0.102, "relaxation_settled": true, "thickest_mixed_layer_angstrom": 1.5, "contact_atoms": 55, "contact_atoms_over_3.6_angstrom_from_the_semiconductors": 29, "structure_from_the_learned_potential": {"lattice_angstrom": [[-6.153, 0.0, 0.0], [3.077, -10.658, 0.0], [3.732, -2.619, 35.305]], "species": ["Ta", "Ta", "Ta", "Ta", "Ta", "Pd", "Pd", "Pd", "Pd", "Pd", "Pd", "Pd", "Pd", "Pd", "Pd", "Si", "Si", "Si", "Si", "Si", "Pd", "Si", "Si", "Si", "C", "C", "C", "C", "C", "C", "C", "C", "Si", "Si", "Si", "Si", "Si", "Si", "Si", "Si", "C", "C", "C", "C", "C", "C", "C", "C", "Si", "Si", "Si", "Si", "Si", "Si", "Si", "Si", "C", "C", "C", "C", "C", "C", "C", "C", "Si", "Si", "Si", "Si", "Si", "Si", "Si", "Si", "C", "C", "C", "C", "C", "C", "C", "C", "Si", "Si", "Si", "Si", "Si", "Si", "Si", "Si", "C", "C", "C", "C", "C", "C", "C", "C", "Si", "Si", "Si", "Si", "Si", "Si", "Si", "Si", "C", "C", "C", "C", "C", "C", "C", "C", "Si", "Si", "Si", "Si", "Si", "Si", "Si", "Si", "C", "C", "C", "C", "C", "C", "C", "C", "Si", "Si", "Si", "Si", "Si", "Si", "Si", "Si", "C", "C", "C", "C", "C", "C", "C", "C", "Si", "Si", "Si", "Si", "Si", "Si", "Si", "Si", "Pd", "Pd", "Pd", "Pd", "Pd", "Pd", "Pd", "Pd", "Pd", "Si", "Ta", "Ta", "Ta", "Ta", "Ta", "Pd", "Pd", "Pd", "Pd", "Pd", "Pd", "Pd", "Pd", "Pd", "Pd", "Ta", "Ta", "Ta", "Ta", "Ta", "Pd", "Pd", "Pd", "Pd", "Pd", "Pd", "Pd", "Pd", "Pd", "Pd"], "cartesian_positions_angstrom": [[-2.107, -6.68, -13.811], [-3.952, -4.497, -13.775], [-0.205, -8.82, -13.781], [-1.447, -0.284, -13.762], [0.376, -2.354, -13.733], [-0.343, -4.896, -12.65], [1.575, -7.082, -12.611], [-2.634, -9.153, -12.59], [-3.88, -0.632, -12.508], [-2.092, -2.746, -12.476], [-2.85, -5.289, -11.37], [1.201, -9.571, -11.288], [-0.906, -7.448, -11.241], [-0.134, -0.992, -11.178], [-4.661, -3.178, -11.184], [0.885, -5.568, -10.796], [-2.699, -9.268, -10.045], [-2.709, -3.414, -9.768], [-4.392, -0.853, -9.759], [-1.972, -0.944, -9.749], [2.016, -7.262, -9.729], [-0.272, -3.552, -9.683], [-0.305, -9.125, -9.651], [-1.368, -5.813, -9.652], [-3.079, -8.885, -8.012], [-3.053, -3.544, -7.877], [-1.582, -0.875, -7.87], [-4.625, -0.911, -7.864], [-1.511, -6.182, -7.838], [0.008, -3.523, -7.824], [-0.04, -8.905, -7.822], [1.56, -6.229, -7.801], [3.056, -10.658, -7.305], [1.526, -7.999, -7.272], [-3.084, -5.326, -7.251], [-1.569, -7.983, -7.269], [0.048, -5.325, -7.235], [-4.6, -2.669, -7.243], [-1.539, -2.649, -7.202], [-3.108, -0.011, -7.188], [-1.555, -7.99, -5.363], [-3.069, -5.32, -5.343], [-4.607, -2.667, -5.345], [1.537, -8.014, -5.357], [0.011, -5.328, -5.334], [-1.536, -2.657, -5.324], [-3.088, -0.004, -5.318], [-0.007, 0.004, -5.381], [-3.083, -8.886, -4.726], [1.548, -6.225, -4.729], [0.007, -3.554, -4.715], [-0.008, -8.878, -4.723], [-1.536, -6.212, -4.725], [-3.074, -3.553, -4.712], [-4.626, -0.89, -4.721], [-1.538, -0.881, -4.715], [-3.077, -8.882, -2.831], [1.538, -6.217, -2.831], [0.0, -3.553, -2.831], [0.0, -8.882, -2.831], [-1.538, -6.217, -2.831], [-3.077, -3.553, -2.831], [-4.615, -0.888, -2.831], [-1.538, -0.888, -2.831], [1.538, -9.77, -2.204], [0.0, -7.105, -2.204], [-1.538, -4.441, -2.204], [-1.538, -9.77, -2.204], [-3.077, -7.105, -2.204], [-4.615, -4.441, -2.204], [0.0, -1.776, -2.204], [-3.077, -1.776, -2.204], [1.538, -9.77, -0.317], [0.0, -7.105, -0.317], [-1.538, -4.441, -0.317], [-1.538, -9.77, -0.317], [-3.077, -7.105, -0.317], [-4.615, -4.441, -0.317], [0.0, -1.776, -0.317], [-3.077, -1.776, -0.317], [-1.538, -7.993, 0.314], [-3.077, -5.329, 0.314], [-4.615, -2.664, 0.314], [1.538, -7.993, 0.314], [0.0, -5.329, 0.314], [-1.538, -2.664, 0.314], [-3.077, 0.0, 0.314], [0.0, 0.0, 0.314], [-1.538, -7.993, 2.206], [-3.077, -5.329, 2.206], [-4.615, -2.664, 2.206], [1.538, -7.993, 2.206], [0.0, -5.329, 2.206], [-1.538, -2.664, 2.206], [-3.077, 0.0, 2.206], [0.0, 0.0, 2.206], [1.538, -9.77, 2.831], [0.0, -7.105, 2.831], [-1.538, -4.441, 2.831], [-1.538, -9.77, 2.831], [-3.077, -7.105, 2.831], [-4.615, -4.441, 2.831], [0.0, -1.776, 2.831], [-3.077, -1.776, 2.831], [1.537, -9.772, 4.721], [-0.001, -7.102, 4.728], [-1.537, -4.439, 4.728], [-1.538, -9.769, 4.72], [-3.078, -7.103, 4.725], [-4.614, -4.439, 4.728], [0.001, -1.777, 4.723], [-3.074, -1.778, 4.724], [-3.079, -8.882, 5.336], [1.538, -6.214, 5.35], [0.002, -3.552, 5.351], [0.0, -8.881, 5.34], [-1.542, -6.214, 5.349], [-3.076, -3.553, 5.349], [-4.614, -0.889, 5.337], [-1.536, -0.89, 5.345], [-4.612, -0.886, 7.224], [-3.08, -8.879, 7.226], [0.001, -8.882, 7.235], [-1.532, -0.89, 7.245], [-3.077, -3.554, 7.253], [1.537, -6.214, 7.255], [-1.549, -6.214, 7.256], [0.006, -3.553, 7.257], [-1.546, -8.003, 7.843], [-3.082, -0.005, 7.842], [-1.539, -2.67, 7.86], [-6.137, 0.009, 7.852], [-0.004, -5.333, 7.868], [1.541, -7.994, 7.861], [-4.605, -2.647, 7.872], [-3.087, -5.322, 7.89], [-1.562, -8.012, 9.728], [-3.098, -0.015, 9.736], [-3.051, -10.635, 9.751], [-4.607, -2.621, 9.775], [1.535, -7.993, 9.774], [-1.551, -2.678, 9.784], [-0.021, -5.337, 9.803], [-3.112, -5.301, 9.818], [-1.5, -0.861, 10.282], [0.031, -3.531, 10.352], [0.021, -8.892, 10.331], [-1.553, -6.244, 10.358], [1.48, -6.253, 10.471], [-3.126, -8.905, 10.474], [-3.113, -3.501, 10.51], [-4.642, -0.872, 10.534], [-1.456, -8.142, 12.06], [0.362, -10.599, 12.105], [-3.099, -5.734, 12.189], [-0.927, -2.156, 12.214], [0.568, -4.359, 12.52], [-3.392, -2.731, 12.948], [-5.125, -0.394, 13.052], [2.334, -8.925, 13.09], [0.647, -6.85, 13.206], [-1.569, -4.379, 13.5], [-0.206, -9.146, 14.451], [-1.432, -0.57, 14.466], [-2.031, -7.062, 14.475], [0.477, -2.65, 14.548], [-3.895, -4.988, 14.683], [-0.242, -5.265, 15.527], [-2.056, -3.109, 15.583], [1.667, -7.47, 15.659], [-2.646, -9.575, 15.571], [-3.867, -1.004, 15.573], [-4.519, -3.524, 16.851], [-0.215, -1.389, 16.829], [-2.645, -5.68, 16.885], [-0.824, -7.798, 16.817], [1.023, -9.932, 16.823], [-3.282, -8.174, 18.021], [1.002, -6.024, 17.991], [-1.43, -10.303, 17.979], [-2.665, -1.778, 18.006], [-0.827, -3.898, 18.007], [-1.424, -6.399, 19.221], [-3.269, -4.267, 19.208], [0.411, -8.532, 19.188], [-0.807, -0.013, 19.191], [-5.116, -2.138, 19.194], [0.408, -4.634, 20.395], [-1.423, -2.517, 20.384], [-3.935, -6.753, 20.348], [-2.06, -8.923, 20.354], [-3.278, -0.4, 20.351]]}, "structure_relaxed_in_r2scan": {"lattice_angstrom": [[-6.153, 0.0, 0.0], [3.077, -10.658, 0.0], [3.758, -2.571, 35.334]], "species": ["Ta", "Ta", "Ta", "Ta", "Ta", "Pd", "Pd", "Pd", "Pd", "Pd", "Pd", "Pd", "Pd", "Pd", "Pd", "Si", "Si", "Si", "Si", "Si", "Pd", "Si", "Si", "Si", "C", "C", "C", "C", "C", "C", "C", "C", "Si", "Si", "Si", "Si", "Si", "Si", "Si", "Si", "C", "C", "C", "C", "C", "C", "C", "C", "Si", "Si", "Si", "Si", "Si", "Si", "Si", "Si", "C", "C", "C", "C", "C", "C", "C", "C", "Si", "Si", "Si", "Si", "Si", "Si", "Si", "Si", "C", "C", "C", "C", "C", "C", "C", "C", "Si", "Si", "Si", "Si", "Si", "Si", "Si", "Si", "C", "C", "C", "C", "C", "C", "C", "C", "Si", "Si", "Si", "Si", "Si", "Si", "Si", "Si", "C", "C", "C", "C", "C", "C", "C", "C", "Si", "Si", "Si", "Si", "Si", "Si", "Si", "Si", "C", "C", "C", "C", "C", "C", "C", "C", "Si", "Si", "Si", "Si", "Si", "Si", "Si", "Si", "C", "C", "C", "C", "C", "C", "C", "C", "Si", "Si", "Si", "Si", "Si", "Si", "Si", "Si", "Pd", "Pd", "Pd", "Pd", "Pd", "Pd", "Pd", "Pd", "Pd", "Si", "Ta", "Ta", "Ta", "Ta", "Ta", "Pd", "Pd", "Pd", "Pd", "Pd", "Pd", "Pd", "Pd", "Pd", "Pd", "Ta", "Ta", "Ta", "Ta", "Ta", "Pd", "Pd", "Pd", "Pd", "Pd", "Pd", "Pd", "Pd", "Pd", "Pd"], "cartesian_positions_angstrom": [[-2.143, -6.712, -13.784], [-3.957, -4.535, -13.797], [-0.215, -8.851, -13.77], [-1.454, -0.32, -13.772], [0.345, -2.422, -13.761], [-0.355, -4.912, -12.691], [1.573, -7.125, -12.586], [-2.64, -9.168, -12.608], [-3.88, -0.629, -12.536], [-2.111, -2.756, -12.544], [-2.867, -5.283, -11.353], [1.224, -9.644, -11.251], [-0.961, -7.417, -11.269], [-0.136, -1.052, -11.214], [-4.654, -3.174, -11.21], [0.859, -5.516, -10.817], [-2.707, -9.224, -10.057], [-2.726, -3.401, -9.751], [-4.406, -0.824, -9.779], [-1.952, -1.013, -9.74], [1.911, -7.235, -9.749], [-0.237, -3.521, -9.662], [-0.306, -9.062, -9.671], [-1.359, -5.797, -9.655], [-3.069, -8.884, -7.999], [-3.047, -3.546, -7.865], [-1.584, -0.883, -7.866], [-4.622, -0.908, -7.877], [-1.498, -6.174, -7.843], [0.01, -3.52, -7.806], [-0.04, -8.906, -7.83], [1.565, -6.233, -7.812], [3.058, -10.657, -7.31], [1.532, -8.002, -7.276], [-3.076, -5.325, -7.252], [-1.562, -7.979, -7.273], [0.056, -5.323, -7.223], [-4.594, -2.661, -7.245], [-1.539, -2.649, -7.186], [-3.108, -0.01, -7.194], [-1.551, -7.983, -5.364], [-3.066, -5.317, -5.343], [-4.602, -2.66, -5.344], [1.539, -8.01, -5.356], [0.015, -5.323, -5.329], [-1.532, -2.654, -5.313], [-3.085, -0.0, -5.321], [-0.004, 0.008, -5.38], [-3.081, -8.882, -4.73], [1.551, -6.223, -4.729], [0.012, -3.55, -4.715], [-0.006, -8.876, -4.726], [-1.535, -6.209, -4.726], [-3.072, -3.551, -4.713], [-4.623, -0.888, -4.723], [-1.536, -0.879, -4.717], [-3.077, -8.882, -2.831], [1.538, -6.217, -2.831], [0.0, -3.553, -2.831], [0.0, -8.882, -2.831], [-1.538, -6.217, -2.831], [-3.077, -3.553, -2.831], [-4.615, -0.888, -2.831], [-1.538, -0.888, -2.831], [1.538, -9.77, -2.204], [0.0, -7.105, -2.204], [-1.538, -4.441, -2.204], [-1.538, -9.77, -2.204], [-3.077, -7.105, -2.204], [-4.615, -4.441, -2.204], [0.0, -1.776, -2.204], [-3.077, -1.776, -2.204], [1.538, -9.77, -0.317], [0.0, -7.105, -0.317], [-1.538, -4.441, -0.317], [-1.538, -9.77, -0.317], [-3.077, -7.105, -0.317], [-4.615, -4.441, -0.317], [0.0, -1.776, -0.317], [-3.077, -1.776, -0.317], [-1.538, -7.993, 0.314], [-3.077, -5.329, 0.314], [-4.615, -2.664, 0.314], [1.538, -7.993, 0.314], [0.0, -5.329, 0.314], [-1.538, -2.664, 0.314], [-3.077, 0.0, 0.314], [0.0, 0.0, 0.314], [-1.538, -7.993, 2.206], [-3.077, -5.329, 2.206], [-4.615, -2.664, 2.206], [1.538, -7.993, 2.206], [0.0, -5.329, 2.206], [-1.538, -2.664, 2.206], [-3.077, 0.0, 2.206], [0.0, 0.0, 2.206], [1.538, -9.77, 2.831], [0.0, -7.105, 2.831], [-1.538, -4.441, 2.831], [-1.538, -9.77, 2.831], [-3.077, -7.105, 2.831], [-4.615, -4.441, 2.831], [0.0, -1.776, 2.831], [-3.077, -1.776, 2.831], [1.537, -9.772, 4.716], [-0.001, -7.104, 4.725], [-1.538, -4.442, 4.723], [-1.538, -9.769, 4.716], [-3.079, -7.104, 4.72], [-4.615, -4.441, 4.722], [-0.0, -1.778, 4.719], [-3.075, -1.779, 4.72], [-3.08, -8.881, 5.338], [1.538, -6.214, 5.352], [0.001, -3.553, 5.35], [0.001, -8.882, 5.346], [-1.543, -6.216, 5.353], [-3.076, -3.554, 5.351], [-4.615, -0.887, 5.339], [-1.537, -0.889, 5.348], [-4.614, -0.884, 7.219], [-3.081, -8.88, 7.218], [0.003, -8.885, 7.234], [-1.533, -0.889, 7.24], [-3.079, -3.555, 7.244], [1.539, -6.214, 7.247], [-1.549, -6.22, 7.25], [0.004, -3.555, 7.242], [-1.547, -8.009, 7.855], [-3.083, -0.007, 7.857], [-1.538, -2.67, 7.861], [-6.138, 0.012, 7.864], [-0.004, -5.335, 7.873], [1.545, -7.991, 7.872], [-4.611, -2.647, 7.871], [-3.085, -5.323, 7.894], [-1.562, -8.018, 9.731], [-3.098, -0.019, 9.747], [-3.058, -10.634, 9.746], [-4.626, -2.623, 9.751], [1.544, -7.989, 9.766], [-1.554, -2.678, 9.764], [-0.023, -5.34, 9.785], [-3.11, -5.299, 9.809], [-1.496, -0.868, 10.303], [0.025, -3.532, 10.36], [0.032, -8.891, 10.336], [-1.551, -6.252, 10.36], [1.482, -6.249, 10.483], [-3.128, -8.913, 10.5], [-3.129, -3.491, 10.482], [-4.656, -0.881, 10.546], [-1.423, -8.164, 12.085], [0.376, -10.573, 12.144], [-3.092, -5.725, 12.225], [-0.944, -2.144, 12.26], [0.528, -4.366, 12.514], [-3.402, -2.774, 12.915], [-5.122, -0.412, 13.049], [2.343, -8.89, 13.109], [0.637, -6.829, 13.232], [-1.559, -4.37, 13.578], [-0.205, -9.166, 14.459], [-1.424, -0.556, 14.469], [-2.024, -7.092, 14.454], [0.466, -2.637, 14.537], [-3.925, -4.987, 14.686], [-0.247, -5.263, 15.528], [-2.068, -3.093, 15.602], [1.679, -7.484, 15.664], [-2.651, -9.582, 15.586], [-3.877, -1.002, 15.592], [-4.52, -3.51, 16.853], [-0.207, -1.392, 16.849], [-2.646, -5.665, 16.872], [-0.825, -7.785, 16.815], [1.035, -9.938, 16.848], [-3.269, -8.166, 18.035], [1.015, -6.013, 17.996], [-1.422, -10.287, 17.993], [-2.658, -1.753, 18.038], [-0.823, -3.89, 18.02], [-1.418, -6.4, 19.217], [-3.267, -4.262, 19.209], [0.414, -8.528, 19.184], [-0.798, -0.002, 19.217], [-5.111, -2.124, 19.216], [0.406, -4.639, 20.394], [-1.421, -2.524, 20.402], [-3.934, -6.753, 20.346], [-2.048, -8.913, 20.379], [-3.278, -0.377, 20.373]]}}, {"contact_face": "(103)", "contact_strains_percent": [-1.5, -4.2], "area_angstrom2": 65.6, "formula": "C72Pd42Si80Ta19", "electron_barrier_eV": 0.93, "hole_barrier_eV": 1.98, "interface_energy_J_per_m2": 1.66, "rough_electron_barrier_at_the_opposite_face_eV": 0.75, "k_mesh": [4, 4, 1], "largest_force_eV_per_angstrom": 0.073, "relaxation_settled": true, "thickest_mixed_layer_angstrom": 0.0, "contact_atoms": 61, "contact_atoms_over_3.6_angstrom_from_the_semiconductors": 45, "structure_from_the_learned_potential": {"lattice_angstrom": [[-6.153, 0.0, 0.0], [3.077, -10.658, 0.0], [-1.245, 1.164, 39.072]], "species": ["Pd", "Pd", "Pd", "Ta", "Pd", "Pd", "Pd", "Ta", "Ta", "Ta", "Ta", "Pd", "Pd", "Pd", "Pd", "Pd", "Pd", "Si", "Si", "Si", "Si", "Si", "Si", "Si", "Si", "C", "C", "C", "C", "C", "C", "C", "C", "Si", "Si", "Si", "Si", "Si", "Si", "Si", "Si", "C", "C", "C", "C", "C", "C", "C", "C", "Si", "Si", "Si", "Si", "Si", "Si", "Si", "Si", "C", "C", "C", "C", "C", "C", "C", "C", "Si", "Si", "Si", "Si", "Si", "Si", "Si", "Si", "C", "C", "C", "C", "C", "C", "C", "C", "Si", "Si", "Si", "Si", "Si", "Si", "Si", "Si", "C", "C", "C", "C", "C", "C", "C", "C", "Si", "Si", "Si", "Si", "Si", "Si", "Si", "Si", "C", "C", "C", "C", "C", "C", "C", "C", "Si", "Si", "Si", "Si", "Si", "Si", "Si", "Si", "C", "C", "C", "C", "C", "C", "C", "C", "Si", "Si", "Si", "Si", "Si", "Si", "Si", "Si", "C", "C", "C", "C", "C", "C", "C", "C", "Si", "Si", "Si", "Si", "Si", "Si", "Si", "Si", "C", "C", "C", "C", "C", "C", "C", "C", "Si", "Si", "Si", "Si", "Si", "Si", "Si", "Si", "Pd", "Pd", "Pd", "Pd", "Ta", "Ta", "Pd", "Pd", "Ta", "Ta", "Pd", "Pd", "Ta", "Pd", "Pd", "Pd", "Pd", "Pd", "Pd", "Pd", "Ta", "Ta", "Ta", "Pd", "Pd", "Pd", "Pd", "Pd", "Pd", "Ta", "Ta", "Ta", "Pd", "Pd", "Pd", "Pd", "Pd", "Pd", "Ta", "Ta", "Ta", "Pd", "Pd", "Pd"], "cartesian_positions_angstrom": [[-5.214, -2.507, -16.144], [-2.626, -7.275, -16.178], [-0.12, -6.088, -16.148], [1.166, -8.485, -16.184], [-0.565, -0.153, -16.15], [-1.543, -3.719, -16.088], [-1.176, -9.729, -16.106], [-2.845, -1.394, -16.104], [-3.893, -4.892, -16.048], [-3.005, -8.988, -14.101], [-1.794, -5.939, -14.029], [1.451, -6.544, -13.879], [0.3, -3.934, -13.865], [-3.046, -3.216, -13.844], [-4.839, -0.957, -13.843], [-0.015, -8.875, -13.721], [-1.572, -0.725, -13.701], [-4.205, -4.7, -12.388], [-0.181, -2.043, -12.332], [-0.311, -7.019, -12.286], [-3.172, -1.541, -12.229], [-3.023, -7.209, -12.218], [-1.483, -4.2, -12.231], [-1.564, -9.851, -12.21], [1.651, -9.595, -12.188], [-4.55, -4.476, -10.483], [-0.0, -1.792, -10.433], [-0.039, -7.098, -10.41], [-3.096, -1.754, -10.38], [-1.514, -4.424, -10.366], [-3.084, -7.126, -10.349], [1.54, -9.747, -10.345], [-1.556, -9.779, -10.341], [0.046, -3.566, -9.794], [1.527, -6.227, -9.779], [-1.534, -0.892, -9.768], [-3.062, -3.547, -9.771], [-0.017, -8.872, -9.745], [-1.554, -6.203, -9.739], [-4.64, -0.897, -9.741], [-3.076, -8.882, -9.695], [0.025, -3.561, -7.9], [1.529, -6.218, -7.891], [-1.536, -0.892, -7.886], [-3.075, -3.552, -7.889], [-0.006, -8.875, -7.869], [-1.543, -6.213, -7.867], [-4.625, -0.894, -7.866], [-3.079, -8.882, -7.837], [-1.527, -2.672, -7.251], [0.0, -5.328, -7.235], [-3.079, -0.002, -7.236], [-3.085, -5.328, -7.238], [-4.609, -2.669, -7.232], [1.532, -7.989, -7.223], [-1.54, -7.988, -7.216], [-0.005, -0.005, -7.218], [-1.539, -7.992, -5.336], [-3.081, -5.328, -5.35], [-4.614, -2.666, -5.346], [1.535, -7.991, -5.34], [-0.001, -5.328, -5.348], [-1.535, -2.668, -5.358], [-3.078, -0.001, -5.349], [-0.002, -0.003, -5.338], [-3.079, -8.882, -4.713], [1.536, -6.215, -4.714], [0.001, -3.553, -4.716], [-0.001, -8.882, -4.713], [-1.54, -6.214, -4.715], [-3.075, -3.553, -4.718], [-4.615, -0.89, -4.714], [-1.54, -0.892, -4.716], [-3.077, -8.882, -2.831], [1.538, -6.217, -2.831], [0.0, -3.553, -2.831], [0.0, -8.882, -2.831], [-1.538, -6.217, -2.831], [-3.077, -3.553, -2.831], [-4.615, -0.888, -2.831], [-1.538, -0.888, -2.831], [1.538, -9.77, -2.204], [0.0, -7.105, -2.204], [-1.538, -4.441, -2.204], [-1.538, -9.77, -2.204], [-3.077, -7.105, -2.204], [-4.615, -4.441, -2.204], [0.0, -1.776, -2.204], [-3.077, -1.776, -2.204], [1.538, -9.77, -0.317], [0.0, -7.105, -0.317], [-1.538, -4.441, -0.317], [-1.538, -9.77, -0.317], [-3.077, -7.105, -0.317], [-4.615, -4.441, -0.317], [0.0, -1.776, -0.317], [-3.077, -1.776, -0.317], [-1.538, -7.993, 0.314], [-3.077, -5.329, 0.314], [-4.615, -2.664, 0.314], [1.538, -7.993, 0.314], [0.0, -5.329, 0.314], [-1.538, -2.664, 0.314], [-3.077, 0.0, 0.314], [0.0, 0.0, 0.314], [-1.538, -7.993, 2.206], [-3.077, -5.329, 2.206], [-4.615, -2.664, 2.206], [1.538, -7.993, 2.206], [0.0, -5.329, 2.206], [-1.538, -2.664, 2.206], [-3.077, 0.0, 2.206], [0.0, 0.0, 2.206], [1.538, -9.77, 2.831], [0.0, -7.105, 2.831], [-1.538, -4.441, 2.831], [-1.538, -9.77, 2.831], [-3.077, -7.105, 2.831], [-4.615, -4.441, 2.831], [0.0, -1.776, 2.831], [-3.077, -1.776, 2.831], [1.537, -9.767, 4.726], [0.0, -7.11, 4.726], [-1.537, -4.438, 4.718], [-1.538, -9.768, 4.734], [-3.078, -7.104, 4.719], [-4.614, -4.442, 4.722], [0.0, -1.769, 4.727], [-3.077, -1.774, 4.722], [-3.081, -8.877, 5.348], [1.538, -6.222, 5.343], [0.002, -3.547, 5.336], [0.002, -8.885, 5.359], [-1.539, -6.216, 5.333], [-3.076, -3.551, 5.34], [-4.611, -0.887, 5.356], [-1.544, -0.884, 5.349], [-1.539, -6.215, 7.218], [0.004, -3.544, 7.221], [-3.073, -3.552, 7.231], [1.537, -6.222, 7.241], [-3.085, -8.875, 7.248], [-1.547, -0.885, 7.25], [-4.608, -0.892, 7.261], [0.004, -8.888, 7.275], [-0.005, -5.316, 7.826], [-3.075, -5.326, 7.837], [-1.531, -2.665, 7.851], [-1.543, -7.984, 7.849], [-0.003, -0.002, 7.854], [-4.613, -2.678, 7.866], [1.538, -7.988, 7.892], [-3.077, -0.01, 7.913], [-0.011, -5.306, 9.712], [-3.08, -5.321, 9.73], [-0.007, 0.0, 9.737], [-1.549, -7.976, 9.737], [-1.521, -2.653, 9.749], [-4.611, -2.699, 9.788], [1.537, -7.988, 9.844], [-3.094, -0.017, 9.852], [-1.521, -6.198, 10.379], [-3.048, -3.544, 10.403], [1.509, -6.164, 10.388], [-3.063, -8.898, 10.415], [-4.674, -0.921, 10.428], [-0.034, -8.874, 10.413], [-0.007, -3.56, 10.466], [-1.5, -0.899, 10.466], [-3.02, -5.366, 12.181], [-1.635, -7.982, 12.261], [-1.54, -2.979, 12.376], [-0.1, -5.417, 12.414], [-3.019, -0.016, 12.421], [1.379, -7.884, 12.463], [-5.012, -2.014, 12.552], [2.905, -10.188, 12.588], [-1.848, -4.804, 14.483], [-0.821, -1.308, 14.504], [-4.143, -6.05, 14.567], [-3.139, -2.463, 14.552], [-2.791, -8.336, 14.619], [1.009, -9.573, 14.631], [-0.401, -7.186, 14.592], [0.527, -3.696, 14.572], [-4.55, -0.08, 14.632], [-2.163, -6.576, 16.654], [2.927, -10.214, 16.676], [-1.174, -3.101, 16.633], [-0.834, -8.992, 16.677], [-4.952, -1.916, 16.644], [0.22, -5.461, 16.682], [1.578, -7.796, 16.708], [-2.572, -0.738, 16.66], [-3.59, -4.252, 16.653], [-0.214, -7.236, 18.772], [-4.338, -0.173, 18.74], [0.82, -3.69, 18.749], [1.114, -9.63, 18.732], [-2.968, -2.521, 18.755], [-3.956, -6.057, 18.799], [-2.629, -8.436, 18.753], [-0.597, -1.35, 18.76], [-1.591, -4.857, 18.779], [1.734, -7.888, 20.823], [-2.349, -0.784, 20.85], [-3.357, -4.282, 20.869], [-3.073, -10.238, 20.819], [-0.981, -3.122, 20.872], [-2.024, -6.688, 20.866], [-0.684, -9.094, 20.846], [-4.759, -1.94, 20.876], [0.376, -5.466, 20.85]]}, "structure_relaxed_in_r2scan": {"lattice_angstrom": [[-6.153, 0.0, 0.0], [3.077, -10.658, 0.0], [-1.338, 1.229, 39.07]], "species": ["Pd", "Pd", "Pd", "Ta", "Pd", "Pd", "Pd", "Ta", "Ta", "Ta", "Ta", "Pd", "Pd", "Pd", "Pd", "Pd", "Pd", "Si", "Si", "Si", "Si", "Si", "Si", "Si", "Si", "C", "C", "C", "C", "C", "C", "C", "C", "Si", "Si", "Si", "Si", "Si", "Si", "Si", "Si", "C", "C", "C", "C", "C", "C", "C", "C", "Si", "Si", "Si", "Si", "Si", "Si", "Si", "Si", "C", "C", "C", "C", "C", "C", "C", "C", "Si", "Si", "Si", "Si", "Si", "Si", "Si", "Si", "C", "C", "C", "C", "C", "C", "C", "C", "Si", "Si", "Si", "Si", "Si", "Si", "Si", "Si", "C", "C", "C", "C", "C", "C", "C", "C", "Si", "Si", "Si", "Si", "Si", "Si", "Si", "Si", "C", "C", "C", "C", "C", "C", "C", "C", "Si", "Si", "Si", "Si", "Si", "Si", "Si", "Si", "C", "C", "C", "C", "C", "C", "C", "C", "Si", "Si", "Si", "Si", "Si", "Si", "Si", "Si", "C", "C", "C", "C", "C", "C", "C", "C", "Si", "Si", "Si", "Si", "Si", "Si", "Si", "Si", "C", "C", "C", "C", "C", "C", "C", "C", "Si", "Si", "Si", "Si", "Si", "Si", "Si", "Si", "Pd", "Pd", "Pd", "Pd", "Ta", "Ta", "Pd", "Pd", "Ta", "Ta", "Pd", "Pd", "Ta", "Pd", "Pd", "Pd", "Pd", "Pd", "Pd", "Pd", "Ta", "Ta", "Ta", "Pd", "Pd", "Pd", "Pd", "Pd", "Pd", "Ta", "Ta", "Ta", "Pd", "Pd", "Pd", "Pd", "Pd", "Pd", "Ta", "Ta", "Ta", "Pd", "Pd", "Pd"], "cartesian_positions_angstrom": [[-5.148, -2.514, -16.158], [-2.557, -7.322, -16.192], [-0.09, -6.112, -16.138], [1.23, -8.509, -16.203], [-0.528, -0.158, -16.122], [-1.477, -3.739, -16.081], [-1.139, -9.75, -16.102], [-2.766, -1.454, -16.118], [-3.837, -4.905, -16.047], [-3.016, -9.009, -14.089], [-1.789, -5.952, -14.026], [1.485, -6.559, -13.892], [0.295, -3.924, -13.864], [-3.015, -3.246, -13.876], [-4.82, -0.986, -13.811], [-0.032, -8.826, -13.735], [-1.594, -0.687, -13.717], [-4.231, -4.678, -12.386], [-0.212, -2.031, -12.333], [-0.29, -7.006, -12.288], [-3.146, -1.6, -12.226], [-3.054, -7.187, -12.221], [-1.483, -4.215, -12.243], [-1.526, -9.856, -12.227], [1.584, -9.577, -12.189], [-4.559, -4.469, -10.47], [-0.019, -1.787, -10.429], [-0.041, -7.095, -10.412], [-3.106, -1.759, -10.369], [-1.522, -4.42, -10.368], [-3.092, -7.126, -10.35], [1.529, -9.746, -10.345], [-1.555, -9.783, -10.351], [0.034, -3.56, -9.794], [1.525, -6.221, -9.781], [-1.546, -0.889, -9.77], [-3.067, -3.547, -9.768], [-0.025, -8.87, -9.75], [-1.56, -6.198, -9.753], [-4.648, -0.895, -9.75], [-3.08, -8.883, -9.716], [0.019, -3.555, -7.894], [1.526, -6.216, -7.888], [-1.542, -0.885, -7.88], [-3.079, -3.549, -7.881], [-0.012, -8.872, -7.868], [-1.548, -6.21, -7.87], [-4.631, -0.89, -7.866], [-3.081, -8.88, -7.846], [-1.532, -2.665, -7.254], [-0.004, -5.324, -7.243], [-3.085, 0.002, -7.242], [-3.087, -5.324, -7.243], [-4.613, -2.663, -7.236], [1.53, -7.987, -7.233], [-1.545, -7.985, -7.225], [-0.008, 0.001, -7.226], [-1.54, -7.988, -5.338], [-3.082, -5.326, -5.349], [-4.614, -2.663, -5.345], [1.534, -7.987, -5.343], [-0.002, -5.324, -5.35], [-1.536, -2.664, -5.356], [-3.079, 0.003, -5.349], [-0.004, 0.001, -5.339], [-3.08, -8.879, -4.716], [1.535, -6.213, -4.717], [0.0, -3.551, -4.718], [-0.002, -8.88, -4.716], [-1.541, -6.213, -4.717], [-3.076, -3.551, -4.72], [-4.616, -0.888, -4.717], [-1.541, -0.889, -4.718], [-3.077, -8.882, -2.831], [1.538, -6.217, -2.831], [0.0, -3.553, -2.831], [0.0, -8.882, -2.831], [-1.538, -6.217, -2.831], [-3.077, -3.553, -2.831], [-4.615, -0.888, -2.831], [-1.538, -0.888, -2.831], [1.538, -9.77, -2.204], [0.0, -7.105, -2.204], [-1.538, -4.441, -2.204], [-1.538, -9.77, -2.204], [-3.077, -7.105, -2.204], [-4.615, -4.441, -2.204], [0.0, -1.776, -2.204], [-3.077, -1.776, -2.204], [1.538, -9.77, -0.317], [0.0, -7.105, -0.317], [-1.538, -4.441, -0.317], [-1.538, -9.77, -0.317], [-3.077, -7.105, -0.317], [-4.615, -4.441, -0.317], [0.0, -1.776, -0.317], [-3.077, -1.776, -0.317], [-1.538, -7.993, 0.314], [-3.077, -5.329, 0.314], [-4.615, -2.664, 0.314], [1.538, -7.993, 0.314], [0.0, -5.329, 0.314], [-1.538, -2.664, 0.314], [-3.077, 0.0, 0.314], [0.0, 0.0, 0.314], [-1.538, -7.993, 2.206], [-3.077, -5.329, 2.206], [-4.615, -2.664, 2.206], [1.538, -7.993, 2.206], [0.0, -5.329, 2.206], [-1.538, -2.664, 2.206], [-3.077, 0.0, 2.206], [0.0, 0.0, 2.206], [1.538, -9.77, 2.831], [0.0, -7.105, 2.831], [-1.538, -4.441, 2.831], [-1.538, -9.77, 2.831], [-3.077, -7.105, 2.831], [-4.615, -4.441, 2.831], [0.0, -1.776, 2.831], [-3.077, -1.776, 2.831], [1.54, -9.773, 4.722], [0.003, -7.115, 4.722], [-1.535, -4.445, 4.712], [-1.536, -9.772, 4.732], [-3.074, -7.112, 4.716], [-4.611, -4.448, 4.716], [0.002, -1.773, 4.723], [-3.075, -1.778, 4.717], [-3.079, -8.882, 5.354], [1.542, -6.226, 5.343], [0.005, -3.553, 5.333], [0.007, -8.89, 5.362], [-1.536, -6.222, 5.335], [-3.073, -3.555, 5.338], [-4.608, -0.892, 5.358], [-1.542, -0.888, 5.352], [-1.533, -6.226, 7.214], [0.009, -3.554, 7.208], [-3.067, -3.558, 7.22], [1.542, -6.231, 7.234], [-3.08, -8.885, 7.252], [-1.544, -0.889, 7.246], [-4.605, -0.9, 7.256], [0.011, -8.896, 7.271], [0.002, -5.324, 7.829], [-3.068, -5.332, 7.835], [-1.523, -2.672, 7.848], [-1.534, -7.994, 7.857], [0.002, -0.012, 7.868], [-4.608, -2.689, 7.87], [1.543, -7.995, 7.904], [-3.078, -0.015, 7.92], [-0.002, -5.318, 9.7], [-3.061, -5.331, 9.71], [-0.0, -0.017, 9.744], [-1.532, -7.991, 9.734], [-1.507, -2.667, 9.722], [-4.601, -2.718, 9.771], [1.547, -7.996, 9.845], [-3.098, -0.024, 9.863], [-1.513, -6.206, 10.392], [-3.032, -3.557, 10.406], [1.526, -6.166, 10.382], [-3.045, -8.912, 10.433], [-4.677, -0.954, 10.44], [-0.02, -8.881, 10.445], [-0.003, -3.576, 10.463], [-1.498, -0.925, 10.446], [-3.038, -5.356, 12.208], [-1.583, -7.96, 12.291], [-1.533, -2.982, 12.403], [-0.045, -5.413, 12.46], [-2.965, -0.117, 12.447], [1.407, -7.849, 12.498], [-5.009, -1.957, 12.6], [2.934, -10.12, 12.64], [-1.86, -4.769, 14.482], [-0.823, -1.296, 14.485], [-4.139, -6.021, 14.59], [-3.144, -2.451, 14.549], [-2.806, -8.291, 14.626], [0.997, -9.546, 14.629], [-0.399, -7.161, 14.622], [0.509, -3.662, 14.596], [-4.525, -0.05, 14.651], [-2.177, -6.542, 16.664], [2.903, -10.186, 16.649], [-1.19, -3.081, 16.648], [-0.852, -8.962, 16.676], [-4.992, -1.883, 16.626], [0.198, -5.428, 16.705], [1.566, -7.759, 16.735], [-2.596, -0.727, 16.674], [-3.609, -4.221, 16.674], [-0.242, -7.212, 18.776], [-4.367, -0.151, 18.732], [0.8, -3.654, 18.737], [1.084, -9.604, 18.722], [-2.991, -2.49, 18.758], [-3.967, -6.033, 18.82], [-2.66, -8.416, 18.755], [-0.628, -1.312, 18.764], [-1.614, -4.82, 18.801], [1.687, -7.876, 20.806], [-2.384, -0.761, 20.843], [-3.379, -4.244, 20.88], [-3.109, -10.214, 20.814], [-1.0, -3.09, 20.886], [-2.062, -6.66, 20.865], [-0.729, -9.089, 20.875], [-4.794, -1.914, 20.867], [0.341, -5.418, 20.868]]}}, {"contact_face": "(013)", "contact_strains_percent": [-1.2, -5.8], "area_angstrom2": 57.4, "formula": "C63Pd36Si71Ta15", "electron_barrier_eV": 1.17, "hole_barrier_eV": 1.74, "interface_energy_J_per_m2": 1.41, "rough_electron_barrier_at_the_opposite_face_eV": 0.76, "k_mesh": [4, 4, 1], "largest_force_eV_per_angstrom": 0.047, "relaxation_settled": true, "thickest_mixed_layer_angstrom": 0.4, "contact_atoms": 51, "contact_atoms_over_3.6_angstrom_from_the_semiconductors": 33, "structure_from_the_learned_potential": {"lattice_angstrom": [[-1.538, 7.993, 0.0], [-6.153, -5.329, 0.0], [-1.397, -5.77, 38.232]], "species": ["Ta", "Ta", "Pd", "Pd", "Ta", "Pd", "Pd", "Pd", "Pd", "Ta", "Pd", "Pd", "Pd", "Pd", "Pd", "Pd", "Si", "Si", "Si", "Si", "Si", "Si", "Si", "C", "C", "C", "C", "C", "C", "C", "Si", "Si", "Si", "Si", "Si", "Si", "Si", "C", "C", "C", "C", "C", "C", "C", "Si", "Si", "Si", "Si", "Si", "Si", "Si", "C", "C", "C", "C", "C", "C", "C", "Si", "Si", "Si", "Si", "Si", "Si", "Si", "C", "C", "C", "C", "C", "C", "C", "Si", "Si", "Si", "Si", "Si", "Si", "Si", "C", "C", "C", "C", "C", "C", "C", "Si", "Si", "Si", "Si", "Si", "Si", "Si", "C", "C", "C", "C", "C", "C", "C", "Si", "Si", "Si", "Si", "Si", "Si", "Si", "C", "C", "C", "C", "C", "C", "C", "Si", "Si", "Si", "Si", "Si", "Si", "Si", "C", "C", "C", "C", "C", "C", "C", "Si", "Si", "Si", "Si", "Si", "Si", "Si", "C", "C", "C", "C", "C", "C", "C", "Si", "Si", "Si", "Si", "Si", "Si", "Si", "Pd", "Pd", "Ta", "Pd", "Pd", "Pd", "Ta", "Pd", "Si", "Pd", "Pd", "Ta", "Pd", "Ta", "Pd", "Pd", "Pd", "Ta", "Pd", "Pd", "Pd", "Ta", "Ta", "Ta", "Pd", "Pd", "Pd", "Pd", "Pd", "Pd", "Ta", "Ta", "Ta", "Pd", "Pd", "Pd"], "cartesian_positions_angstrom": [[-3.017, 3.178, -16.316], [-7.082, -0.34, -16.331], [-4.563, -1.32, -16.321], [-2.513, 0.474, -16.314], [-5.008, 1.355, -16.301], [-3.545, 5.755, -16.28], [-7.638, 2.264, -16.261], [-5.632, 3.967, -16.243], [-0.526, 2.325, -16.236], [-1.534, -0.817, -14.127], [-2.902, 1.691, -13.927], [-6.401, 1.567, -13.9], [-4.561, 4.706, -13.881], [-1.681, 4.313, -13.746], [-5.925, -3.692, -13.707], [-4.615, -0.662, -13.675], [-6.141, -1.803, -12.324], [-5.859, 3.376, -12.275], [-3.33, 3.404, -12.261], [-4.627, 1.213, -12.261], [-2.991, -1.625, -12.234], [-1.447, 0.804, -12.233], [-1.759, 6.169, -12.225], [-6.152, -1.781, -10.431], [-6.145, 3.546, -10.396], [-4.615, 0.894, -10.389], [-3.083, 3.55, -10.384], [-3.077, -1.769, -10.372], [-1.552, 6.208, -10.37], [-1.53, 0.889, -10.369], [-4.624, -0.88, -9.773], [-6.136, -3.553, -9.77], [-1.542, 4.424, -9.77], [-6.155, 1.776, -9.752], [-4.617, 4.437, -9.746], [-3.08, 1.778, -9.745], [-1.541, -0.887, -9.719], [-4.621, -0.887, -7.887], [-6.148, -3.551, -7.885], [-1.538, 4.432, -7.885], [-6.158, 1.775, -7.873], [-3.077, 1.774, -7.87], [-4.615, 4.443, -7.87], [-1.539, -0.888, -7.856], [-6.157, -0.002, -7.236], [-4.616, -2.662, -7.234], [-1.536, 2.66, -7.234], [-4.617, 2.664, -7.231], [-3.074, 5.324, -7.229], [-3.083, -0.001, -7.228], [-6.151, -5.326, -7.228], [-4.616, -2.663, -5.348], [-6.155, -0.001, -5.349], [-3.081, -0.001, -5.345], [-4.616, 2.664, -5.346], [-0.001, 0.002, -5.344], [-1.538, 2.663, -5.348], [-3.076, 5.326, -5.346], [-6.153, -3.552, -4.715], [-1.538, 4.44, -4.715], [-4.617, -0.888, -4.715], [-6.154, 1.776, -4.716], [-1.54, -0.889, -4.716], [-3.077, 1.776, -4.716], [-4.616, 4.441, -4.716], [-6.153, -3.553, -2.831], [-1.538, 4.441, -2.831], [-4.615, -0.888, -2.831], [-6.153, 1.776, -2.831], [-1.538, -0.888, -2.831], [-3.077, 1.776, -2.831], [-4.615, 4.441, -2.831], [-1.538, 0.888, -2.204], [-3.077, 3.553, -2.204], [-6.153, -1.776, -2.204], [-1.538, 6.217, -2.204], [-3.077, -1.776, -2.204], [-4.615, 0.888, -2.204], [-6.153, 3.553, -2.204], [-1.538, 0.888, -0.317], [-3.077, 3.553, -0.317], [-6.153, -1.776, -0.317], [-1.538, 6.217, -0.317], [-3.077, -1.776, -0.317], [-4.615, 0.888, -0.317], [-6.153, 3.553, -0.317], [-4.615, -2.664, 0.314], [-6.153, 0.0, 0.314], [-3.077, 0.0, 0.314], [-4.615, 2.664, 0.314], [0.0, 0.0, 0.314], [-1.538, 2.664, 0.314], [-3.077, 5.329, 0.314], [-4.615, -2.664, 2.206], [-6.153, 0.0, 2.206], [-3.077, 0.0, 2.206], [-4.615, 2.664, 2.206], [0.0, 0.0, 2.206], [-1.538, 2.664, 2.206], [-3.077, 5.329, 2.206], [-1.538, 0.888, 2.831], [-3.077, 3.553, 2.831], [-6.153, -1.776, 2.831], [-1.538, 6.217, 2.831], [-3.077, -1.776, 2.831], [-4.615, 0.888, 2.831], [-6.153, 3.553, 2.831], [-1.538, 0.89, 4.724], [-3.076, 3.55, 4.723], [-6.152, -1.773, 4.722], [-1.543, 6.217, 4.725], [-3.078, -1.775, 4.716], [-4.61, 0.89, 4.721], [-6.156, 3.554, 4.717], [-6.154, -3.549, 5.348], [-1.54, 4.437, 5.35], [-4.61, -0.885, 5.346], [-6.152, 1.777, 5.338], [-1.546, -0.886, 5.349], [-3.073, 1.775, 5.359], [-4.616, 4.441, 5.339], [-4.616, 4.446, 7.221], [-6.149, 1.776, 7.218], [-6.15, -3.552, 7.241], [-4.609, -0.882, 7.24], [-1.553, -0.883, 7.245], [-1.542, 4.43, 7.246], [-3.071, 1.778, 7.269], [-7.689, 2.655, 7.843], [-6.155, 0.001, 7.844], [-4.621, 2.68, 7.855], [-4.607, -2.661, 7.856], [-3.084, 5.329, 7.861], [-1.524, 2.656, 7.894], [-3.087, 0.004, 7.899], [-7.683, 2.642, 9.717], [-6.158, 0.0, 9.726], [-3.085, 5.336, 9.747], [-4.604, -2.654, 9.749], [-4.627, 2.701, 9.748], [-1.509, 2.653, 9.848], [-3.093, 0.01, 9.868], [-6.15, 1.779, 10.379], [-1.542, 4.47, 10.39], [-6.082, -3.611, 10.398], [-4.665, -0.901, 10.412], [-3.101, 1.826, 10.42], [-1.515, -0.897, 10.432], [-4.615, 4.468, 10.458], [-3.922, 3.018, 12.602], [-4.994, -3.978, 12.62], [-3.448, 0.25, 12.627], [-2.883, -2.326, 12.641], [-0.88, -0.48, 12.671], [-5.949, 1.25, 12.68], [-1.363, 2.229, 12.67], [-1.772, 4.781, 12.71], [-5.468, -1.404, 12.932], [-2.915, 1.82, 14.922], [-4.97, 0.059, 14.964], [-5.473, 2.736, 14.965], [-0.338, 0.945, 14.978], [-3.428, 4.482, 14.982], [-2.394, -0.846, 14.998], [-4.44, -2.605, 15.005], [-0.861, 3.601, 15.027], [-1.387, 6.285, 15.061], [-4.951, 4.197, 17.29], [-7.0, 2.427, 17.302], [-2.905, 5.97, 17.316], [-1.876, 0.643, 17.289], [-3.93, -1.135, 17.327], [-5.973, -2.915, 17.317], [-6.486, -0.251, 17.335], [-2.382, 3.299, 17.31], [-4.432, 1.525, 17.288], [-5.47, -1.444, 19.628], [-1.353, 2.104, 19.628], [-3.413, 0.345, 19.632], [-3.915, 3.005, 19.637], [-5.959, 1.221, 19.616], [-1.869, 4.754, 19.664], [-0.824, -0.556, 19.615], [-2.885, -2.323, 19.634], [-4.926, -4.102, 19.617]]}, "structure_relaxed_in_r2scan": {"lattice_angstrom": [[-1.538, 7.993, 0.0], [-6.153, -5.329, 0.0], [-1.413, -5.802, 38.254]], "species": ["Ta", "Ta", "Pd", "Pd", "Ta", "Pd", "Pd", "Pd", "Pd", "Ta", "Pd", "Pd", "Pd", "Pd", "Pd", "Pd", "Si", "Si", "Si", "Si", "Si", "Si", "Si", "C", "C", "C", "C", "C", "C", "C", "Si", "Si", "Si", "Si", "Si", "Si", "Si", "C", "C", "C", "C", "C", "C", "C", "Si", "Si", "Si", "Si", "Si", "Si", "Si", "C", "C", "C", "C", "C", "C", "C", "Si", "Si", "Si", "Si", "Si", "Si", "Si", "C", "C", "C", "C", "C", "C", "C", "Si", "Si", "Si", "Si", "Si", "Si", "Si", "C", "C", "C", "C", "C", "C", "C", "Si", "Si", "Si", "Si", "Si", "Si", "Si", "C", "C", "C", "C", "C", "C", "C", "Si", "Si", "Si", "Si", "Si", "Si", "Si", "C", "C", "C", "C", "C", "C", "C", "Si", "Si", "Si", "Si", "Si", "Si", "Si", "C", "C", "C", "C", "C", "C", "C", "Si", "Si", "Si", "Si", "Si", "Si", "Si", "C", "C", "C", "C", "C", "C", "C", "Si", "Si", "Si", "Si", "Si", "Si", "Si", "Pd", "Pd", "Ta", "Pd", "Pd", "Pd", "Ta", "Pd", "Si", "Pd", "Pd", "Ta", "Pd", "Ta", "Pd", "Pd", "Pd", "Ta", "Pd", "Pd", "Pd", "Ta", "Ta", "Ta", "Pd", "Pd", "Pd", "Pd", "Pd", "Pd", "Ta", "Ta", "Ta", "Pd", "Pd", "Pd"], "cartesian_positions_angstrom": [[-2.958, 3.212, -16.35], [-7.032, -0.284, -16.315], [-4.52, -1.239, -16.334], [-2.463, 0.526, -16.318], [-4.985, 1.43, -16.317], [-3.505, 5.787, -16.268], [-7.593, 2.323, -16.226], [-5.576, 4.026, -16.24], [-0.469, 2.394, -16.22], [-1.541, -0.79, -14.133], [-2.946, 1.72, -13.901], [-6.413, 1.532, -13.867], [-4.529, 4.685, -13.824], [-1.654, 4.296, -13.769], [-5.925, -3.703, -13.698], [-4.61, -0.703, -13.668], [-6.156, -1.807, -12.298], [-5.872, 3.37, -12.271], [-3.295, 3.424, -12.248], [-4.64, 1.176, -12.264], [-3.004, -1.633, -12.229], [-1.463, 0.854, -12.246], [-1.775, 6.105, -12.241], [-6.156, -1.784, -10.408], [-6.147, 3.533, -10.389], [-4.615, 0.896, -10.384], [-3.094, 3.547, -10.371], [-3.083, -1.773, -10.371], [-1.557, 6.198, -10.382], [-1.538, 0.893, -10.377], [-4.628, -0.881, -9.775], [-6.139, -3.556, -9.774], [-1.546, 4.421, -9.766], [-6.158, 1.768, -9.756], [-4.624, 4.432, -9.746], [-3.086, 1.777, -9.742], [-1.543, -0.889, -9.738], [-4.621, -0.89, -7.881], [-6.152, -3.557, -7.88], [-1.54, 4.431, -7.876], [-6.161, 1.767, -7.871], [-3.078, 1.771, -7.864], [-4.62, 4.439, -7.865], [-1.541, -0.89, -7.863], [-6.158, -0.007, -7.238], [-4.62, -2.665, -7.238], [-1.536, 2.658, -7.237], [-4.62, 2.659, -7.235], [-3.077, 5.322, -7.236], [-3.084, -0.005, -7.234], [-6.154, -5.33, -7.235], [-4.617, -2.665, -5.346], [-6.156, -0.003, -5.346], [-3.08, -0.003, -5.344], [-4.617, 2.662, -5.345], [-0.001, -0.001, -5.345], [-1.538, 2.661, -5.346], [-3.077, 5.326, -5.346], [-6.154, -3.554, -4.716], [-1.539, 4.438, -4.716], [-4.618, -0.89, -4.716], [-6.155, 1.774, -4.716], [-1.54, -0.89, -4.717], [-3.078, 1.774, -4.717], [-4.617, 4.439, -4.717], [-6.153, -3.553, -2.831], [-1.538, 4.441, -2.831], [-4.615, -0.888, -2.831], [-6.153, 1.776, -2.831], [-1.538, -0.888, -2.831], [-3.077, 1.776, -2.831], [-4.615, 4.441, -2.831], [-1.538, 0.888, -2.204], [-3.077, 3.553, -2.204], [-6.153, -1.776, -2.204], [-1.538, 6.217, -2.204], [-3.077, -1.776, -2.204], [-4.615, 0.888, -2.204], [-6.153, 3.553, -2.204], [-1.538, 0.888, -0.317], [-3.077, 3.553, -0.317], [-6.153, -1.776, -0.317], [-1.538, 6.217, -0.317], [-3.077, -1.776, -0.317], [-4.615, 0.888, -0.317], [-6.153, 3.553, -0.317], [-4.615, -2.664, 0.314], [-6.153, 0.0, 0.314], [-3.077, 0.0, 0.314], [-4.615, 2.664, 0.314], [0.0, 0.0, 0.314], [-1.538, 2.664, 0.314], [-3.077, 5.329, 0.314], [-4.615, -2.664, 2.206], [-6.153, 0.0, 2.206], [-3.077, 0.0, 2.206], [-4.615, 2.664, 2.206], [0.0, 0.0, 2.206], [-1.538, 2.664, 2.206], [-3.077, 5.329, 2.206], [-1.538, 0.888, 2.831], [-3.077, 3.553, 2.831], [-6.153, -1.776, 2.831], [-1.538, 6.217, 2.831], [-3.077, -1.776, 2.831], [-4.615, 0.888, 2.831], [-6.153, 3.553, 2.831], [-1.54, 0.888, 4.72], [-3.08, 3.548, 4.72], [-6.154, -1.776, 4.719], [-1.545, 6.214, 4.722], [-3.08, -1.777, 4.713], [-4.613, 0.888, 4.718], [-6.158, 3.552, 4.714], [-6.156, -3.551, 5.347], [-1.543, 4.433, 5.349], [-4.614, -0.888, 5.345], [-6.155, 1.774, 5.337], [-1.548, -0.888, 5.346], [-3.075, 1.773, 5.355], [-4.62, 4.44, 5.339], [-4.622, 4.442, 7.215], [-6.153, 1.77, 7.212], [-6.154, -3.552, 7.236], [-4.615, -0.886, 7.236], [-1.555, -0.886, 7.237], [-1.547, 4.428, 7.24], [-3.075, 1.774, 7.262], [-7.691, 2.652, 7.84], [-6.162, -0.003, 7.85], [-4.626, 2.676, 7.854], [-4.61, -2.665, 7.864], [-3.091, 5.325, 7.86], [-1.53, 2.654, 7.893], [-3.091, -0.0, 7.891], [-7.69, 2.639, 9.703], [-6.173, -0.006, 9.727], [-3.1, 5.331, 9.736], [-4.609, -2.656, 9.757], [-4.642, 2.69, 9.732], [-1.525, 2.652, 9.838], [-3.098, 0.004, 9.848], [-6.163, 1.774, 10.401], [-1.562, 4.472, 10.395], [-6.089, -3.621, 10.404], [-4.677, -0.895, 10.394], [-3.121, 1.821, 10.416], [-1.52, -0.898, 10.419], [-4.616, 4.45, 10.475], [-3.896, 3.012, 12.618], [-5.011, -3.938, 12.638], [-3.443, 0.228, 12.608], [-2.872, -2.322, 12.661], [-0.905, -0.47, 12.666], [-5.958, 1.29, 12.72], [-1.364, 2.252, 12.667], [-1.757, 4.782, 12.733], [-5.477, -1.374, 13.029], [-2.897, 1.82, 14.89], [-4.943, 0.076, 14.976], [-5.455, 2.749, 14.989], [-0.323, 0.937, 14.979], [-3.392, 4.484, 15.001], [-2.381, -0.853, 15.007], [-4.413, -2.6, 15.03], [-0.844, 3.601, 15.047], [-1.353, 6.292, 15.072], [-4.923, 4.206, 17.307], [-6.978, 2.438, 17.313], [-2.881, 5.972, 17.325], [-1.854, 0.642, 17.323], [-3.902, -1.126, 17.356], [-5.948, -2.92, 17.329], [-6.465, -0.255, 17.341], [-2.365, 3.289, 17.324], [-4.407, 1.519, 17.308], [-5.441, -1.414, 19.655], [-1.325, 2.133, 19.643], [-3.39, 0.385, 19.668], [-3.887, 3.036, 19.656], [-5.94, 1.244, 19.632], [-1.839, 4.779, 19.669], [-0.802, -0.545, 19.615], [-2.86, -2.305, 19.651], [-4.91, -4.09, 19.63]]}}], "notes_on_the_results": {"notes": ["the search could add or remove atoms at the chemical potentials given, as if from a reservoir, and the interface energy includes what that gained; had the two crystals been their only source, with pure elements left over, the same cells would give 2.20 J/m², or less if those elements reacted in turn"]}, "run_times": ["structure search with the learned potential PET-MAD, 6 runs (142 to 213 atoms): 672 to 935 s each on 16 vCPUs (AMD EPYC, Intel Xeon).", "r²SCAN relaxation in our DFT code, 4 runs (185 to 213 atoms): 261 to 460 s each on 16 vCPUs (AMD EPYC, Intel Xeon).", "r²SCAN single point in our DFT code (185 atoms): 704 s on 16 vCPUs (AMD EPYC).", "r²SCAN single point in our DFT code, 3 runs (185 to 213 atoms): 290 to 453 s each on 16 vCPUs (AMD EPYC, Intel Xeon)."]}